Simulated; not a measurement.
{"formula": "Zr4PtN2", "space_group": "Cmcm", "property": "relaxed structure and formation energy", "method": {"name": "r²SCAN", "program": "dft", "known_error": "On compounds other than oxides and halides in our tests, it missed measured formation enthalpies by 0.06 eV per atom and volumes by 1.6% on average. Its competing phases and elements may have used any of our builds. Put on one zero, their energies agreed within 0.13 meV per atom in nine of ten, but about one magnetic run in fifty ended in another state."}, "notes": ["A learned potential took the relaxation's first steps, and DFT finished it. No distortion of lower symmetry was looked for, except any that an order of spins or orbitals brings, so the crystal may be unstable against one.", "The values with spin–orbit coupling rest on a further run, with no atom moved. All the others leave it out.", "The hull is built from a list of measured and predicted phases of these elements, in the same method. Most of those were relaxed by a learned potential and then loosely by DFT, which in a few left the potential's cell as it was.", "In our tests the cohesive energies of 22 transition metals missed by 0.4 eV per atom on average, and a compound carries its elements' errors in proportion.", "The states at the Fermi level are averaged over about 0.1 eV.", "A label such as Zr1 counts that element's sites, in the structure's order.", "The formation energy is relative to ω-Zr (lower in r²SCAN than its usual form), fcc Pt and N₂ molecules.", "Our list of phases has no other structure of this formula, so none was compared."], "values": {"formation_energy_eV_per_atom": -1.499, "energy_above_hull_meV_per_atom": 28, "cohesive_energy_eV_per_atom": 6.93, "band_gap_eV": 0.0, "states_at_fermi_level_per_eV_per_atom": 0.48, "unenhanced_sommerfeld_coefficient_mJ_per_K2_per_mol_of_atoms": 1.13, "density_g_per_cm3": 8.85, "volume_Å3_per_atom": 15.75, "magnetic_order": "none", "formation_energy_with_spin_orbit_eV_per_atom": -1.499, "band_gap_with_spin_orbit_eV": 0.0, "states_at_fermi_level_with_spin_orbit_per_eV_per_atom": 0.48, "dimensions_of_bonding": 3, "is_polar": false, "nearest_neighbours_Å": {"Zr–N": 2.27, "Zr–Pt": 2.68}, "neighbours": {"Zr1": "4 N at 2.35 Å, 2 Pt at 3.20 Å and 12 Zr at 3.20 to 3.50 Å", "Zr2": "2 N at 2.33 Å (148° apart), 2 Pt at 2.68 Å and 10 Zr (4 at 3.18, 2 at 3.35 and 4 at 3.50 Å) [1 more Pt at 3.48 Å]", "Zr3": "3 N (1 at 2.27 and 2 at 2.29 Å), 2 Pt at 2.76 Å and 10 Zr at 3.04 to 3.40 Å", "Pt": "8 Zr (2 at 2.68, 4 at 2.76 and 2 at 3.20 Å)", "N": "6 Zr at 2.27 to 2.35 Å [NZr₆ octahedron, angles 83 to 97°]"}, "shortest_distances_of_other_pairs_Å": {"Pt–Pt": 3.35}, "lowest_mixture_of_other_formulas": [{"formula": "Zr3PtN", "space_group": "Cmcm", "share_of_atoms": 0.714, "formation_energy_eV_per_atom": -1.357, "structure_is_from": "Alexandria"}, {"formula": "ZrN", "space_group": "P6_3/mmc", "share_of_atoms": 0.286, "formation_energy_eV_per_atom": -1.953, "structure_is_from": "our own calculations"}], "energy_above_that_mixture_meV_per_atom": 28}, "structure": {"cell": {"a": 3.352, "b": 11.141, "c": 11.814}, "sites": [["Zr", "4a", 0, 0, 0], ["Zr", "4c", 0, 0.4236, 0.25], ["Zr", "8f", 0, 0.2645, 0.6063], ["Pt", "4c", 0, 0.1113, 0.25], ["N", "8f", 0, 0.3667, 0.0603]], "relaxed_in": "r²SCAN", "before_relaxation": {"source": "a calculated one from the Alexandria database", "space_group": "Cmcm", "cell": {"a": 3.368, "b": 11.194, "c": 11.894}, "sites": [["Zr", "4a", 0, 0, 0], ["Zr", "4c", 0, 0.4223, 0.25], ["Zr", "8f", 0, 0.2644, 0.6058], ["Pt", "4c", 0, 0.1112, 0.25], ["N", "8f", 0, 0.3666, 0.0609]]}}, "notes_on_the_results": {"notes": ["Through its 4 N, Zr1 shares edges with 4 Zr, and corners with 12 Zr (Zr–N–Zr 93 to 176°). Through its 2 N, Zr2 shares corners with 10 Zr (Zr–N–Zr 87 to 166°). Through its 3 N, Zr3 shares edges with 3 Zr, and corners with 9 Zr (Zr–N–Zr 87 to 176°). That count leaves out Pt.", "The ZrN in the mixture lies 16 meV per atom below a measured form, which is in space group Fm-3m (COD 1538058).", "No lower state came from starting with parallel spins."]}, "run_times": {"relaxation_and_ground_state": ["The learned potential PET-MAD, first guess at the structure, which DFT may not use (14 atoms): 15 s on 4 vCPUs (AMD EPYC).", "r²SCAN single point, 2 runs (14 atoms): 14 s (225 k-points, light settings) and 22 s (48 k-points, spin-polarised) on 4 vCPUs (AMD EPYC).", "r²SCAN single point, 3 runs (14 atoms): from 10 s (225 k-points, spin-polarised, light settings) to 13 s (450 k-points) on 16 vCPUs (AMD EPYC), summing to 34 s.", "r²SCAN relaxation, 2 runs (14 atoms): 18 s (192 k-points, 5 steps) and 21 s (450 k-points, 4 steps) on 16 vCPUs (AMD EPYC).", "r²SCAN single point with band energies (14 atoms, 192 k-points, bands at 206 k-points): 17 s on 16 vCPUs (AMD EPYC).", "r²SCAN single point with density of states (14 atoms, 96 k-points, 768-point k-mesh for the density of states): 13 s on 16 vCPUs (AMD EPYC).", "r²SCAN+SOC single point with density of states (14 atoms, 96 k-points, 768-point k-mesh for the density of states): 49 s on 16 vCPUs (AMD EPYC).", "Together these used 44 vCPU-minutes."]}}